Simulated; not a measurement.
{"formula": "SrTeSe2", "space_group": "Pm", "property": "Seebeck coefficient against doping and temperature", "of": {"carriers": "holes"}, "method": {"name": "Boltzmann equation at a constant relaxation time, on r²SCAN's bands with spin–orbit coupling and without rVV10", "program": "The DFT code and BoltzTraP2 26.3.1", "known_error": "In our tests on 18 doped crystals with gaps under 1 eV in r²SCAN, it missed 76 measured coefficients by 24 μV/K in the median, and nine in ten by under 100."}, "notes": ["BoltzTraP2 interpolated the bands from 574 k-points that symmetry leaves distinct, and misses further points near the edges by about 1 meV.", "The undoped values hang on the gap, and the coefficient above all on the assumption that electrons and holes have the same relaxation time. At 300 K they hold only for a perfect crystal, since a real one's defects can outnumber so few carriers.", "Each mass is that of one parabolic band with as many holes and the same conductivity or Seebeck coefficient. Those are of the holes alone, and count the undoped crystal's own among them.", "The values without an axis are for grains of all orientations side by side. In so low a symmetry the axes are the conductivity's principal ones, which are found anew at each doping and temperature.", "While one sign of carrier conducts, the coefficient depends on how the relaxation time changes with energy, and not on its length. The second set of values has scattering in proportion to the density of states, which in doped crystals missed measurements by more, nearly always falling short, and sometimes had the wrong sign.", "Doping only moves the Fermi level in the static crystal's bands, which is crude at 10²¹ per cm³. Phonon drag and polarons are left out, and whether the crystal can be so doped or so heated isn't calculated.", "The remaining notes are on the crystal's structure and ground state.", "Without spin–orbit coupling, a narrow gap in r²SCAN+rVV10 of a compound of Sb, Te, Hg or Tl can be too wide as well as too narrow.", "With spin–orbit coupling a gap in r²SCAN+rVV10 is usually too narrow, so it needn't be nearer the real one than the gap without."], "caution": "Some of these results are doubtful; see the notes after them.", "structure": {"cell": {"a": 4.434, "b": 7.746, "c": 7.077, "beta": 92.34}, "sites": [["Sr", "1a", 0, 0, 0], ["Sr", "1b", 0.0126, 0.5, 0.3013], ["Te", "1a", 0.2559, 0, 0.4734], ["Te", "1b", 0.3258, 0.5, 0.8731], ["Se", "2c", -0.0094, 0.25, 0.6492], ["Se", "2c", 0.5133, 0.2546, 0.1405]], "relaxed_in": "r²SCAN+rVV10", "starting_structure": "a calculated one from the Alexandria database"}, "values": {"net_doping_per_cm3": [1e+18, 1e+19, 1e+20, 1e+21], "seebeck_coefficient_microvolt_per_K": {"300 K": [433, 242, 102, 41], "600 K": [415, 361, 190, 78], "900 K": [-102, 267, 253, 106]}, "seebeck_coefficient_with_scattering_by_density_of_states_microvolt_per_K": {"300 K": [368, 180, 32, -33], "600 K": [194, 265, 91, -22], "900 K": [-212, 60, 144, 6]}, "seebeck_coefficient_by_axis_microvolt_per_K": {"best conducting": {"300 K": [435, 244, 104, 49], "600 K": [407, 366, 197, 90], "900 K": [-125, 261, 264, 119]}, "second": {"300 K": [430, 238, 97, 29], "600 K": [422, 348, 175, 58], "900 K": [-100, 260, 233, 84]}, "third": {"300 K": [445, 255, 116, 42], "600 K": [426, 385, 213, 80], "900 K": [17, 319, 271, 109]}}, "conductivity_over_relaxation_time_1e18_per_ohm_m_s": {"300 K": [0.056, 0.55, 4.7, 24], "600 K": [0.052, 0.43, 3.8, 21], "900 K": [0.31, 0.4, 2.8, 18]}, "conductivity_over_relaxation_time_by_axis_1e18_per_ohm_m_s": {"best conducting": {"300 K": [0.078, 0.77, 6.7, 38], "600 K": [0.075, 0.61, 5.5, 33], "900 K": [0.49, 0.6, 4.2, 29]}, "second": {"300 K": [0.075, 0.73, 6.0, 25], "600 K": [0.064, 0.54, 4.6, 21], "900 K": [0.35, 0.46, 3.2, 17]}, "third": {"300 K": [0.015, 0.15, 1.4, 9.6], "600 K": [0.016, 0.13, 1.2, 8.2], "900 K": [0.088, 0.13, 0.98, 6.8]}}, "undoped_seebeck_coefficient_microvolt_per_K": {"300 K": -247, "600 K": -163, "900 K": -158}, "undoped_seebeck_coefficient_with_scattering_by_density_of_states_microvolt_per_K": {"300 K": -594, "600 K": -318, "900 K": -232}, "undoped_seebeck_coefficient_by_axis_microvolt_per_K": {"best conducting": {"300 K": -276, "600 K": -194, "900 K": -180}, "second": {"300 K": -178, "600 K": -134, "900 K": -156}, "third": {"300 K": -366, "600 K": -117, "900 K": -38}}, "undoped_conductivity_over_relaxation_time_1e18_per_ohm_m_s": {"300 K": 0.00011, "600 K": 0.034, "900 K": 0.32}, "undoped_conductivity_over_relaxation_time_by_axis_1e18_per_ohm_m_s": {"best conducting": {"300 K": 0.00015, "600 K": 0.052, "900 K": 0.51}, "second": {"300 K": 0.00013, "600 K": 0.039, "900 K": 0.36}, "third": {"300 K": 3.7e-05, "600 K": 0.011, "900 K": 0.09}}, "undoped_carriers_of_each_sign_per_cm3": {"300 K": 660000000000000.0, "600 K": 2.6e+17, "900 K": 3.2e+18}, "fermi_level_below_the_valence_band_top_eV": {"300 K": [-0.06, 0.0, 0.11, 0.28], "600 K": [-0.2, -0.08, 0.06, 0.26], "900 K": [-0.27, -0.19, -0.01, 0.22]}, "conductivity_mass_in_electron_masses": {"300 K": [0.51, 0.52, 0.6, 1.2], "600 K": [0.65, 0.66, 0.74, 1.3], "900 K": [0.93, 0.93, 1.0, 1.6]}, "seebeck_mass_in_electron_masses": {"300 K": [0.63, 0.64, 0.79, 1.4], "600 K": [0.82, 0.83, 0.95, 1.4], "900 K": [1.0, 1.0, 1.1, 1.3]}, "highest_power_factor_over_relaxation_time_1e10_W_per_m_K2_s": {"300 K": 5.4, "600 K": 16, "900 K": 23}, "doping_at_that_power_factor_per_cm3": {"300 K": 2e+20, "600 K": 3e+20, "900 K": 4e+20}, "seebeck_coefficient_at_that_power_factor_microvolt_per_K": {"300 K": 76, "600 K": 127, "900 K": 158}, "with_a_coefficient_of_at_least_100_microvolt_per_K": {"highest_power_factor_over_relaxation_time_1e10_W_per_m_K2_s": {"300 K": 4.9}, "doping_at_that_power_factor_per_cm3": {"300 K": 1e+20}, "seebeck_coefficient_at_that_power_factor_microvolt_per_K": {"300 K": 101}}, "gap_of_these_bands_eV": 0.48}, "ground_state": {"method": "r²SCAN+rVV10", "program": "dft", "energy_above_hull_meV_per_atom": 56, "magnetic_order": "none"}, "notes_on_the_results": {"notes": ["The undoped crystal's own electrons and holes change the coefficient by 10 μV/K or more up to 10¹⁸ per cm³ at 600 K and up to 10¹⁹ at 900 K, and the second set's often at heavier doping and lower temperature too. Those values, of which some even have their sign reversed, hang on the gap, and on giving electrons and holes the same relaxation time. r²SCAN usually makes a gap too narrow. HSE06 gives these bands a gap of 0.78 eV.", "The bands have a gap of 0.48 eV, against a gap of 0.61 eV without spin–orbit coupling.", "Within 0.3 eV of their top, the valence bands have maxima at a point near k = (0.37, 0, −0.22) (2 valleys, in one spin–orbit branch), at a point near k = (0.35, 0, −0.2) (2 valleys, in one spin–orbit branch, 0.12 eV lower) and at a point near k = (0, 0.17, 0.5) (2 valleys, in one spin–orbit branch, 0.30 eV lower). Here k is in the reciprocal axes of the conventional cell. Valleys with a barrier of under 15 meV between them count as one. Where the coupling parts the spins, a valley that is named for a point may lie beside it.", "The highest power factor is sought among the dopings of 10¹⁷ to 10²¹ per cm³ that give the coefficient the carriers' own sign, and leave the Fermi level within 0.5 eV of the gap. At 300 K its coefficient is under 100 μV/K in size, so the carriers' own conduction of heat would leave a poor thermoelectric."]}, "run_times": {"this_property": ["r²SCAN single point, 2 runs (8 atoms): 14 s (45 k-points) and 21 s (168 k-points) on 4 vCPUs (AMD EPYC).", "r²SCAN single point with band energies (8 atoms, 90 k-points, bands at 176 k-points): 17 s on 16 vCPUs (AMD EPYC).", "r²SCAN single point with band energies, 2 runs (8 atoms, 90 k-points): 19 s (bands at 20 k-points) and 25 s (bands at 30 k-points) on 4 vCPUs (AMD EPYC).", "r²SCAN+SOC single point with band energies, 4 runs (8 atoms, 84 k-points): from 26 s (bands at 55 k-points) to 71 s (bands at 258 k-points) on 16 vCPUs (AMD EPYC), summing to 3.3 min.", "BoltzTraP2, band interpolation and Boltzmann transport (8 atoms, 10 bands, 574 irreducible k-points): 29 s on 4 vCPUs (AMD EPYC).", "BoltzTraP2, band interpolation and search for valleys (8 atoms, 10 bands, 574 irreducible k-points): 24 s on 4 vCPUs (AMD EPYC).", "Together these used 66 vCPU-minutes."]}}